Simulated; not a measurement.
{"formula": "Zr3C", "space_group": "R-3m", "property": "orbital make-up of the electronic states", "method": {"name": "r²SCAN, with Löwdin's projections of the states", "program": "our DFT code", "known_error": "In our tests on 61 crystals, our DFT code and VASP agreed within 0.05 eV on a centre and 1 point on a share nine times in ten, but another choice of orbitals often changes a share by 10 to 60% of itself, and typically moves a centre by 0.1 eV, or by 0.3 for an early metal's d and 0.7 for a metal's p."}, "notes": ["Our DFT code projects the states on free atoms' orbitals, made orthogonal by Löwdin's method, and our own script averages over energy, so counts and shares are approximate.", "A shell's centre is the mean energy of the middle 80% of its filled states, over all its element's atoms, and its marks are the means around their 10% and 90% points. Its count includes its share of the bonds, so a formally empty shell has one too.", "Energies are from the Fermi level, and states are counted down to −17 eV. A shell may have gaps between its marks, so its centre is a mean and needn't be a level. Weight in a distant band can pull a mark far out, and the centre too.", "Densities of states are of both spins, and are converged to about 5%, except beside narrow peaks and in dips. Those at the Fermi level are averaged over about 0.1 eV, so beside a steep edge they take in its tail.", "The rest of the states lies in shells that aren't named, such as most elements' outer s, or in no orbital, as between the atoms. Most metals' empty p shells aren't projected on, so their neighbours' counts and shares take in part of that weight."], "structure": {"cell": {"a": 3.283, "c": 24.319}, "sites": [["Zr", "3a", 0, 0, 0], ["Zr", "6c", 0, 0, 0.2204], ["C", "3b", 0, 0, 0.5]], "relaxed_in": "r²SCAN", "starting_structure": "a calculated one from the Alexandria database"}, "values": {"filled_shells": {"Zr 4d": {"electrons_per_atom": 2.9, "centre_eV": -1.74, "lower_mark_eV": -5.1, "upper_mark_eV": -0.3}, "C 2p": {"electrons_per_atom": 3.3, "centre_eV": -3.19, "lower_mark_eV": -4.4, "upper_mark_eV": -1.9}}, "states_at_the_fermi_level_per_eV_per_atom": 0.62, "mean_states_per_eV_per_atom_in_ranges_from_the_fermi_level": {"−1.5 to 0 eV": 0.96, "−0.3 to 0 eV": 0.84, "0 to 0.3 eV": 0.92, "0 to 1.5 eV": 0.72}, "shares_at_the_fermi_level_percent": {"Zr 4d": 87, "C 2p": 3, "the rest": 9}, "states_at_the_fermi_level_per_eV_per_atom_of_its_element": {"Zr 4d": 0.72, "C 2p": 0.08}}, "ground_state": {"method": "r²SCAN", "program": "our DFT code", "energy_above_hull_meV_per_atom": null, "magnetic_order": "antiferromagnetic"}, "notes_on_the_results": {"notes": ["Within 1.5 eV of the Fermi level the density of states, per eV and atom and averaged over about 0.1 eV, is highest (1.62) at −1.20 eV. It stays above half of that from −1.48 to −0.93 eV. Within 1.5 eV of the Fermi level it is lowest (0.45) at +1.40 eV.", "The remaining notes are on the crystal's structure and ground state.", "The spin density's absolute value adds up to 0.85 μB per formula unit, and the moments within atomic spheres, without their signs, to 0.15. Before it's relaxed, this state lies 2.2 meV per atom below the one without spin, and 2.2 on a finer k-mesh. DFT often gives a metal weak moments that the real one lacks, so this one's may not be real.", "The energy above the hull has no value, since the competing phases weren't searched for spins that no one atom holds, which could lower them too. The crystal's state without spin lies at least 82 meV per atom above the hull, by our list of measured and predicted phases in the same method, and perhaps much more."]}, "run_times": {"this_property": ["Our DFT code, r²SCAN single point with density of states (4 atoms, 13×13×13 k-mesh, 23×23×23 k-mesh for the density of states, spin-polarised): 5.1 min on 4 vCPUs (Intel Xeon).", "Our DFT code, r²SCAN single point with density of states (4 atoms, 13×13×13 k-mesh, 23×23×23 k-mesh for the density of states, spin-polarised): 4.0 min on 16 vCPUs (Intel Xeon).", "Together these used 84 vCPU-minutes."]}}